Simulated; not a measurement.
{"formula": "Sr2Ir2O7", "space_group": "Fd-3m", "property": "relaxed structure and formation energy", "method": {"name": "r²SCAN", "program": "our DFT code", "known_error": "On oxides and halides in our tests, it missed measured formation enthalpies by 0.07 eV per atom and volumes by 1% on average. Its competing phases and elements may have used one too. Put on one zero, their energies agreed within 0.13 meV per atom in nine of ten, but about one magnetic run in fifty ended in another state."}, "notes": ["A learned potential took the relaxation's first steps, and DFT finished it. No distortion of lower symmetry was looked for, except any that an order of spins or orbitals brings, so the crystal may be unstable against one.", "The values with spin–orbit coupling rest on a further run, with no atom moved and the spins started along c. All the others leave it out. In our tests on six compounds, our DFT code and VASP differed by 0.01 eV per atom on average in the coupling's effect on the formation energy.", "The hull is built from a list of measured and predicted phases of these elements, in the same method. Most of those were relaxed by a learned potential and then loosely by DFT, which in a few left the potential's cell as it was.", "In our tests the cohesive energies of 22 transition metals missed by 0.4 eV per atom on average, and a compound carries its elements' errors in proportion.", "The states at the Fermi level are averaged over about 0.1 eV.", "A label such as O1 counts that element's sites, in the structure's order.", "The formation energy is relative to fcc Sr (ferromagnetic in r²SCAN, unlike the real metal; the moments lower that metal by about 8 meV per Sr atom), fcc Ir and O₂ molecules.", "Without a U, r²SCAN can turn an insulating oxide or halide with moments into a metal.", "r²SCAN can give a metal moments that are too large, or that the real one lacks, and can choose the wrong order."], "caution": "Some of these results are doubtful; see the notes after them.", "structure": {"origin_choice": 2, "cell": {"a": 10.43}, "sites": [["Sr", "16c", 0, 0, 0], ["Ir", "16d", 0.5, 0.5, 0.5], ["O", "8a", 0.125, 0.125, 0.125], ["O", "48f", 0.433, 0.125, 0.125]], "relaxed_in": "r²SCAN", "before_relaxation": {"source": "a calculated one from the Alexandria database", "space_group": "Fd-3m", "origin_choice": 2, "cell": {"a": 10.551}, "sites": [["Sr", "16c", 0, 0, 0], ["Ir", "16d", 0.5, 0.5, 0.5], ["O", "8a", 0.125, 0.125, 0.125], ["O", "48f", 0.4321, 0.125, 0.125]]}}, "values": {"formation_energy_eV_per_atom": -1.705, "energy_above_hull_meV_per_atom": 70, "cohesive_energy_eV_per_atom": 5.13, "band_gap_eV": 0.0, "states_at_fermi_level_per_eV_per_atom": 0.55, "unenhanced_sommerfeld_coefficient_mJ_per_K2_per_mol_of_atoms": 1.29, "density_g_per_cm3": 7.86, "volume_Å3_per_atom": 12.89, "magnetic_order": "ferromagnetic", "kind_of_order_is_decided_in_this_method": true, "net_moment_μB_per_formula_unit": 1.02, "formation_energy_with_spin_orbit_eV_per_atom": -1.735, "band_gap_with_spin_orbit_eV": 0.0, "states_at_fermi_level_with_spin_orbit_per_eV_per_atom": 0.39, "dimensions_of_bonding": 3, "is_polar": false, "nearest_neighbours_Å": {"Ir–O": 1.97, "Sr–O": 2.26}, "neighbours": {"Sr": "8 O (2 at 2.26 and 6 at 2.65 Å, the nearest two 180° apart)", "Ir": "6 O at 1.97 Å [IrO₆ octahedron]", "O1": "4 Sr at 2.26 Å", "O2": "2 Ir at 1.97 Å (138° apart) and 2 Sr at 2.65 Å"}, "shortest_distances_of_other_pairs_Å": {"Sr–Sr": 3.69, "Sr–Ir": 3.69, "Ir–Ir": 3.69}, "lowest_mixture_of_other_formulas": [{"formula": "Sr4Ir6O19", "space_group": "I23", "share_of_atoms": 0.527, "formation_energy_eV_per_atom": -1.56, "structure_is_from": "Alexandria"}, {"formula": "Sr3IrO6", "space_group": "P1", "share_of_atoms": 0.364, "formation_energy_eV_per_atom": -2.306, "structure_is_by_analogy": true}, {"formula": "IrO2", "space_group": "P4_2/mnm", "share_of_atoms": 0.109, "formation_energy_eV_per_atom": -0.949, "structure_is_from": "the Materials Project"}], "energy_above_that_mixture_meV_per_atom": 60}, "notes_on_the_results": {"notes": ["Through its 8 O, Sr shares edges with 6 Sr and 6 Ir. Through its 6 O, Ir shares edges with 6 Sr, and corners with 6 Ir (Ir–O–Ir 138°).", "The crystal lies 70 meV per atom above another structure of this formula, one built by analogy with a form of Sr₂Sb₂O₇, in space group Imma. That structure has a formation energy of −1.775 eV per atom and 13.0 Å³ per atom, and is listed with 22 atoms in its primitive cell. On its own mesh of k-points, that structure's gap is zero in r²SCAN (a full calculation may find another magnetic order, and a gap that differs by about 1 eV).", "The relaxed crystal is itself among the listed phases, one from Alexandria.", "Spin–orbit coupling's change in the states at the Fermi level is so large that it may come from a sharp peak in the density of states, and is then unreliable."]}, "run_times": {"relaxation_and_ground_state": ["The learned potential PET-MAD, first guess at the structure, which DFT may not use (22 atoms): 10 s on 4 vCPUs (Intel Xeon).", "Our DFT code, r²SCAN single point, 14 runs: from 8 s (22 atoms, 5×5×5 k-mesh, light settings) to 9.5 min (44 atoms, 216 k-points, spin-polarised) on 4 vCPUs, summing to 17 min.", "Our DFT code, r²SCAN single point, 5 runs (spin-polarised): from 9 s (22 atoms, 7×7×7 k-mesh) to 41 s (44 atoms, 64 k-points, light settings) on 16 vCPUs, summing to 1.9 min.", "Our DFT code, r²SCAN relaxation (22 atoms, 5×5×5 k-mesh, spin-polarised, 4 steps): 10 s on 16 vCPUs (AMD EPYC).", "Our DFT code, r²SCAN relaxation (44 atoms, 64 k-points, spin-polarised, 4 steps): 7 s on one H100 GPU.", "Our DFT code, r²SCAN single point with band energies (22 atoms, 432 k-points, bands at 47 k-points, spin-polarised): 19 s on 16 vCPUs (AMD EPYC).", "Our DFT code, r²SCAN single point with density of states (22 atoms, 4×4×4 k-mesh, 8×8×8 k-mesh for the density of states, spin-polarised): 32 s on 4 vCPUs (Intel Xeon 6975P-C).", "Our DFT code, r²SCAN+SOC single point with density of states (22 atoms, 4×4×4 k-mesh, 8×8×8 k-mesh for the density of states): 15 s on one H100 GPU.", "Our DFT code, r²SCAN+SOC single point with density of states (22 atoms, 4×4×4 k-mesh, 8×8×8 k-mesh for the density of states): 17 min on 4 vCPUs (Intel Xeon 6975P-C).", "Our DFT code, r²SCAN+SOC single point with density of states (22 atoms, 4×4×4 k-mesh, 8×8×8 k-mesh for the density of states): 6.3 min on 16 vCPUs (AMD EPYC).", "Together these used 4.7 vCPU-hours and 22 s of an H100."]}}